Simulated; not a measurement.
{"formula": "C14H14Cl2CuN2O", "space_group": "P2_1", "property": "effective masses", "method": {"name": "r²SCAN+rVV10 without spin–orbit coupling or phonons, as the bare bands' conductivity masses, averaged over each edge's carriers at 300 K", "program": "The DFT code and BoltzTraP2 26.3.1"}, "notes": ["A carrier's mass is the harmonic mean over directions.", "The distance to the next band is the least at one k-point, among the states within 0.1 eV of the edge.", "The moments are held in their order, which a real crystal may have lost at 300 K. Another order, even of nearly the same energy, can halve or double a heavy mass.", "Values are capped at 50 mₑ. A heavier mass is only rough, and the interpolation's noise can make it far too light.", "Coordinates of k are in the reciprocal axes of the conventional cell.", "The remaining notes are on the crystal's structure and ground state.", "r²SCAN binds monovalent Cu in oxides too weakly against divalent Cu and the metal, by about 0.1 eV for each Cu atom in our test against measurement. So it makes Cu₂O unstable against CuO and Cu, though the real one is stable. r²SCAN binds monovalent Cu in halides too weakly against divalent Cu and the metal, by 0.3 to 0.5 eV for each Cu atom in our tests against measurement. So it makes the real CuCl, CuBr and CuI unstable, and halides with less Cu too stable.", "Without a U, the gap in r²SCAN+rVV10 of a compound with moments on an open d shell can be several times too narrow.", "r²SCAN+rVV10 can choose the wrong magnetic order, or give one to a crystal that really has none."], "caution": "Some of these results are doubtful; see the notes after them.", "values": {"electron_mass_mₑ": 17, "electron_masses_by_direction_mₑ": {"along b": 5.8, "at 6° from [101]": "over 50", "at 9° from [10−1]": "over 50"}, "electron_density_of_states_mass_mₑ": 12, "effective_density_of_conduction_states_at_300_K_per_cm3": 9.8e+20, "conduction_bottom_at": "zone-boundary point k = (0.5, 0, −0.5)", "distance_to_the_next_conduction_band_of_its_spin_eV": 1.03, "hole_mass_mₑ": "over 50", "hole_masses_by_direction_mₑ": {"at 5° from a": 47, "at 5° from the normal to the ab plane": "over 50", "along b": "over 50"}, "hole_density_of_states_mass_mₑ": 15, "effective_density_of_valence_states_at_300_K_per_cm3": 1.4e+21, "valence_top_at": "zone-boundary point k = (0.5, 0.5, 0)", "distance_to_the_next_valence_band_of_its_spin_eV": 0.1}, "structure": {"cell": {"a": 9.326, "b": 7.923, "c": 9.724, "beta": 104.88}, "sites": [["N", "2a", 0.1479, -0.0011, 0.3863], ["N", "2a", 0.1863, 0.0732, 0.1261], ["H", "2a", 0.0204, 0.3924, 0.3593], ["H", "2a", 0.1154, 0.1656, 0.7802], ["H", "2a", 0.1455, 0.6519, 0.1982], ["H", "2a", 0.2447, 0.4441, 0.5544], ["H", "2a", 0.2416, 0.884, 0.7272], ["H", "2a", 0.3176, 0.5997, 0.0455], ["H", "2a", 0.3338, 0.0425, 0.6533], ["H", "2a", 0.3539, 0.5234, 0.8077], ["H", "2a", 0.34, 0.8316, 0.5998], ["H", "2a", 0.3742, 0.1754, 0.8898], ["H", "2a", 0.4195, -0.0034, 0.0031], ["H", "2a", 0.4314, 0.2011, 0.0771], ["H", "2a", 0.448, 0.499, 0.4688], ["H", "2a", 0.4917, 0.6864, 0.4571], ["Cu", "2a", 0.3408, 0.0712, 0.3074], ["C", "2a", 0.0102, 0.4314, 0.4632], ["C", "2a", 0.0257, 0.0233, 0.278], ["C", "2a", 0.046, 0.0634, 0.1405], ["C", "2a", 0.052, 0.6289, 0.1075], ["C", "2a", 0.0788, 0.5908, 0.975], ["C", "2a", 0.0916, 0.1359, 0.8808], ["C", "2a", 0.12, 0.5081, 0.7062], ["C", "2a", 0.1351, 0.4599, 0.5714], ["C", "2a", 0.1318, 0.9536, 0.5134], ["C", "2a", 0.2113, 0.1088, 0.0004], ["C", "2a", 0.2244, 0.578, 0.9544], ["C", "2a", 0.244, 0.5374, 0.8245], ["C", "2a", 0.2688, 0.9263, 0.6303], ["C", "2a", 0.3677, 0.1215, 0.9909], ["O", "2a", 0.4891, 0.5978, 0.5274], ["Cl", "2a", 0.3228, 0.3618, 0.3011], ["Cl", "2a", 0.4447, 0.818, 0.2644]], "relaxed_in": "r²SCAN+rVV10", "starting_structure": "a measured one from the Crystallography Open Database"}, "ground_state": {"method": "r²SCAN+rVV10", "program": "dft", "energy_above_hull_meV_per_atom": 173, "magnetic_order": "antiferromagnetic"}, "notes_on_the_results": {"notes": ["Electrons, whose edge lies at the zone-boundary point k = (0.5, 0, −0.5): 5.85 mₑ along b, 560 at 6° from [101] and 680 at 9° from [10−1], with a harmonic mean of 17.2. Their density-of-states mass, with all bands and valleys, is 11.5 mₑ. At the edge's own wavevector, the next band of its spin lies 1.06 eV higher. Among the states within 0.1 eV of the edge, that vertical distance falls to about 1.03 eV.", "Holes, whose edge lies at the zone-boundary point k = (0.5, 0.5, 0): 47.3 mₑ at 5° from a, 130 at 5° from the normal to the ab plane and 150 along b, with a harmonic mean of 85. Their density-of-states mass, with all bands and valleys, is 14.5 mₑ. At the edge's own wavevector, the next band of its spin lies 0.14 eV lower. Among the states within 0.1 eV of the edge, that vertical distance falls to about 0.10 eV.", "HSE06 puts the conduction bottom at zone-boundary point k = (0, 0, 0.5), so the electrons' masses may differ from these.", "HSE06 puts the valence top at zone-boundary point k = (0, 0, 0.5), so the holes' masses may differ from these.", "The gap of these bands, 1.50 eV, is well under HSE06's, 3.31, but HSE06 can overstate the gaps of such compounds, so either may be the nearer."], "on_the_method": {"known_error": "We have no test on magnets or on crystals of molecules or on bands as narrow as its electrons' and holes', whose masses depend strongly on the functional, and whose real carriers often hop as small polarons."}}, "run_times": {"this_property": ["r²SCAN+rVV10 single point with band energies, 5 runs (68 atoms, 60 k-points, spin-polarised): from 77 s (bands at 1 k-point) to 8.4 min (bands at 320 k-points) on 16 vCPUs, summing to 21 min.", "BoltzTraP2, band interpolation and Boltzmann transport (68 atoms, 10 bands, 134 irreducible k-points): 3 s on 4 vCPUs (AMD EPYC).", "Together these used 5.7 vCPU-hours."]}}